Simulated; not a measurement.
{"formula": "YNiO3", "space_group": "P6_3cm", "property": "band gap", "method": {"name": "HSE06, without phonons or spin–orbit coupling", "program": "dft", "known_error": "In our tests on 44 magnetic insulators of 3d metals, HSE06 missed the measured gap, mostly an edge of absorption, by 0.7 eV on average, and was usually too wide."}, "notes": ["HSE06 can hold up moments and open a false gap in a compound that is really a metal, as many with one d electron or a mixed valence are.", "The remaining notes are on the crystal's structure and ground state.", "r²SCAN+U can choose the wrong magnetic order, or give one to a crystal that really has none."], "caution": "Some of these results are doubtful; see the notes after them.", "structure": {"cell": {"a": 6.099, "c": 11.31}, "sites": [["Y", "2a", 0, 0, 0], ["Y", "4b", "1/3", "2/3", 0.0426], ["Ni", "6c", 0.3348, 0, 0.275], ["O", "2a", 0, 0, 0.296], ["O", "4b", "1/3", "2/3", 0.258], ["O", "6c", 0.3078, 0, 0.113], ["O", "6c", 0.3576, 0, 0.4373]], "relaxed_in": "r²SCAN+U (U = 2.4 eV on Ni)", "starting_structure": "a calculated one from the Alexandria database"}, "values": {"band_gap_eV": 0.44, "gap_type": "indirect, but nearly direct", "valence_top_at": "A", "conduction_bottom_at": "Γ", "least_direct_gap_eV": 0.46, "least_direct_gap_at": "Γ", "sizes_of_the_largest_moments_within_atomic_spheres_μB": {"Ni": 1.01}}, "measured": ["Measured on YNiO3 (monoclinic distorted perovskite, insulating state, P21/c): ordered moment 0.7 μB (powder, for Ni).", "Measured on YNiO3 (phase not stated): ordered moment 1.4 μB (for Ni, Ni2+ site, expanded octahedra, neutron diffraction)."], "ground_state": {"method": "r²SCAN+U", "program": "dft", "energy_above_hull_meV_per_atom": 126, "band_gap_eV": 0.0, "magnetic_order": "antiferromagnetic", "kind_of_order_is_decided_in_this_method": false}, "notes_on_the_results": {"notes": ["At their nearest, the two edges' k-points lie 0.28 Å⁻¹ apart.", "HSE06's state is the lower of two that were found with the d or f orbitals filled differently, by 3 meV per atom.", "The remaining notes are on the crystal's structure and ground state.", "The crystal lies 126 meV per atom above another structure of this formula, one from the Materials Project in space group Pnma.", "The magnetic order is undecided, since the lowest states are too close to rank with confidence.", "The crystal comes out as a metal with its U, which suits insulators: a U favours moments, and an order of charges or orbitals that would open a gap can be missed."]}, "run_times": {"this_property": ["HSE06 single point with band energies, 3 runs (30 atoms, 75 k-points, spin-polarised): from 2.6 min (bands at 2 k-points) to 4.0 min (bands at 10 k-points) on 32 vCPUs (AMD EPYC), summing to 9.4 min.", "PBEsol+U single point, 2 runs (30 atoms, 18 k-points, spin-polarised): 25 to 30 s each on 4 vCPUs (AMD EPYC).", "PBEsol+U search for the lowest filling of the orbitals (30 atoms, 18 k-points, spin-polarised, light settings): 5.1 min on 4 vCPUs (AMD EPYC).", "Together these used 5.4 vCPU-hours."]}}